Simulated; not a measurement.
{"formula": "Ca2RuH6", "space_group": "Fm-3m", "property": "band gap under pressure", "method": {"name": "r²SCAN, from cells of slightly less and more volume with the shape and atoms relaxed, at 0 K", "program": "dft", "known_error": "In our tests of r²SCAN on nine mostly stiff crystals without moments, the gap's dE/d ln V was on average 1.0 eV from the measured one and its dE/dP 7 meV per GPa, though a soft crystal's error per GPa can be many times that."}, "notes": ["The remaining notes are on the crystal's structure and ground state.", "The gap in r²SCAN is typically 20 to 30% too narrow, by our tests."], "values": {"gap_slope_with_pressure_meV_per_GPa": 21.4, "gap_slope_with_log_volume_eV": -1.31, "least_direct_gap_slope_with_log_volume_eV": -1.33, "hydrostatic_bulk_modulus_GPa": 61.2}, "structure": {"cell": {"a": 7.186}, "sites": [["Ca", "8c", 0.25, 0.25, 0.25], ["Ru", "4a", 0, 0, 0], ["H", "24e", 0.237, 0, 0]], "relaxed_in": "r²SCAN", "starting_structure": "a calculated one from the Materials Project"}, "ground_state": {"method": "r²SCAN", "program": "dft", "energy_above_hull_meV_per_atom": 0, "band_gap_eV": 2.83, "magnetic_order": "none"}, "notes_on_the_results": {"notes": ["With 2% less and more volume (steps of 0.02 in ln V), and the shape and atoms relaxed, the pressure changes by +1.27 and −1.18 GPa, which is a bulk modulus of 61.2 GPa.", "The r²SCAN gap changes by +26 meV when squeezed and by −26 meV when stretched, so dE/d ln V is −1.31 eV and dE/dP is 21.4 meV per GPa.", "The least direct gap changes by +27 meV when squeezed and by −27 meV when stretched, so its dE/d ln V is −1.33 eV and its dE/dP is 21.8 meV per GPa."]}, "run_times": {"this_property": ["r²SCAN relaxation in a fixed cell, 3 runs (9 atoms, 432 k-points, 3 steps): 7 to 8 s each on 4 vCPUs (AMD EPYC), summing to 23 s.", "r²SCAN single point with band energies, 3 runs (9 atoms, 5×5×5 k-mesh, bands at 21 k-points): 6 to 7 s each on 4 vCPUs (AMD EPYC), summing to 20 s.", "Together these used 2.9 vCPU-minutes."]}}